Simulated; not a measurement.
{"formula": "ZnCrVO4", "space_group": "Imma", "property": "refractive index and optical absorption", "method": {"name": "r²SCAN+U by independent particles, moved to HSE06's gap, without excitons, local fields, phonons or spin–orbit coupling", "program": "dft", "known_error": "We have no test on magnets, and in our tests on 54 other crystals with direct gaps over 1.2 eV, it missed the refractive index measured below the gap by 3% on average."}, "notes": ["The onsets share the error of HSE06's gap. In our tests on 44 magnetic insulators of 3d metals, HSE06 missed the measured gap, mostly an edge of absorption, by 0.7 eV on average, and was usually too wide.", "Coordinates of k are in the reciprocal axes of the conventional cell.", "The remaining notes are on the crystal's structure and ground state.", "In our tests on oxides, the gap in r²SCAN with a U missed measured ones by 0.5 eV on average, and was about as often too wide as too narrow.", "r²SCAN+U can choose the wrong magnetic order, or give one to a crystal that really has none."], "caution": "Some of these results are doubtful; see the notes after them.", "structure": {"cell": {"a": 5.93, "b": 5.894, "c": 8.392}, "sites": [["Zn", "4e", 0, 0.25, 0.6239], ["Cr", "4c", 0.25, 0.25, 0.25], ["V", "4a", 0, 0, 0], ["O", "8h", 0, 0.0234, 0.2421], ["O", "8i", 0.2299, 0.25, 0.0118]], "relaxed_in": "r²SCAN+U (U = 1 eV on Cr and 1 eV on V)", "starting_structure": "a calculated one from the Alexandria database"}, "values": {"refractive_index_at_long_wavelengths": 2.11, "electronic_permittivity": 4.45, "refractive_index_at_589_nm": 2.2, "refractive_index_at_589_nm_by_polarisation": {"along a": 2.14, "along b": 2.33, "along c": 2.11}, "birefringence_at_long_wavelengths": 0.123, "birefringence_at_589_nm": 0.215, "abbe_number": 12, "onset_of_direct_absorption_at_1_per_μm_eV": 2.93, "onset_above_band_gap_eV": 0.37, "onset_of_direct_absorption_at_10_per_μm_eV": 2.97, "direct_absorption_at_589_nm_per_μm": 0, "efficiency_of_an_ideal_solar_cell_0.5_μm_thick_by_direct_absorption_percent": 4.3}, "ground_state": {"method": "r²SCAN+U", "program": "dft", "energy_above_hull_meV_per_atom": 5, "magnetic_order": "ferrimagnetic"}, "notes_on_the_results": {"notes": ["Every transition is moved up by 1.53 eV, which makes the least direct gap 2.93 eV, as in HSE06. The band gap in HSE06 is 2.56 eV, and without phonons nothing is absorbed between the two.", "The transition across r²SCAN+U's least direct gap, at a point near k = (0, 0.2, 1), is weak: its Kane energy 2|p|²/m is 0.01 eV, as a mean over polarisations (0.00 along a, 0.04 along b and 0.00 along c). No transition at that point up to 3.0 eV higher has a mean Kane energy of 1 eV. But absorption is strong just above that gap, so the transition across the least direct gap doesn't describe the edge.", "Some polarisation reaches 1 per μm at 2.93 eV, and at 3.04 eV all of them do, a spread of 0.11 eV. By axis, it is first reached at 2.98 eV along a, 2.93 eV along b and 2.98 eV along c.", "Up to 10 eV, the mean ε₂, smoothed, has peaks of 2.1 at 3.1 eV, 7.2 at 8.0 eV and 6.6 at 9.1 eV.", "Sunlight (AM1.5G) offers 5.5 mA/cm² above the band gap of 2.56 eV, of which a film 500 nm thick on a mirror, with no reflection at its front, absorbs 2.1 by direct transitions. With only the radiative loss of a perfect absorber with that gap, a film's efficiency would be 4.3%. With so indirect a gap a real film also absorbs with a phonon's help, as silicon does, and could be far more efficient. That is as uncertain as the absorption near the edge.", "The shift exceeds the gap that it corrects, so the strength of the absorption near the edge is uncertain. Where that absorption is strong, the index is uncertain too, even at long wavelengths. In a magnet one shift for all transitions is crude, and those within an ion's own shell, which colour many such crystals, are missing. Its magnetic order, with its orbitals, has less symmetry than the given structure, and so adds to any difference between polarisations. Domains, or warmth, would average that part out.", "The order of its spins splits polarisations that the given structure makes alike, so the spread of the onsets is unsure, and the birefringence may owe something to that order."]}, "run_times": {"this_property": ["HSE06 single point with band energies (14 atoms, 48 k-points, bands at 6 k-points, spin-polarised): 56 s on 16 vCPUs (AMD EPYC).", "r²SCAN+U single point with independent-particle optics, 2 runs (14 atoms, 294 k-points, spin-polarised): 50 s (1 k-point for the optics, 38 empty bands) and 8.2 min (56 empty bands) on 16 vCPUs (AMD EPYC).", "Together these used 2.6 vCPU-hours."]}}